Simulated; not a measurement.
{"reaction": "[TaI5]2 → 2 TaI5", "what": "Splitting the dimer of tantalum pentaiodide, in the gas", "about": "Each species is calculated as one uncharged molecule in vacuum, in its lowest form found, whatever its form in a real solid, liquid or vapour. Molecules are chosen to fill series, and some have never been made.", "series": ["Splitting the dimer of MI5, in the gas", "Splitting the dimer of TaZ5, in the gas"], "method": {"program": "The DFT code, in Gaussian basis sets, with all electrons and scalar relativity (X2C).", "structures": "Shapes, conformers and spins were searched with the learned potential OrbMol-v2. The lowest few of each spin were then relaxed in PBE0-D3(BJ), which also gave the harmonic vibrations. That used x2c-TZVPPall on C and H, and the energies' basis on other atoms.", "energies": "Single points on those structures, each with a search for lower electronic states, in x2c-TZVPPall (quadruple zeta from K on) with added diffuse functions, and with no counterpoise correction. Open shells are unrestricted, and so is a singlet where that lowers it. Each species has the spin that is lowest in ωB97M-V, which is the main method. ωB97M(2) is a double hybrid.", "thermal_terms": "An ideal gas at 1 bar, of rigid rotors with PBE0-D3(BJ)'s unscaled harmonic vibrations. The entropy of modes under about 100 cm⁻¹ is damped by Grimme's formula. Only one conformer counts, so entropies and free energies of floppy molecules are rough. All the methods share these terms, and the spin–orbit shift.", "charges_and_bond_orders": "Intrinsic charges and spin populations come from the DFT code's own form of intrinsic atomic orbitals, and bond orders are Wiberg–Mayer indices in similar orbitals.", "spin_orbit_coupling": "Its shift is that of self-consistent two-component PBE0, in a triple-zeta basis with spin–orbit core potentials on heavy atoms. A light degenerate radical has its first-order lowering instead, and a free F, Cl or Br atom has its hydride's shift plus that lowering (an atom's from the DFT code's built-in PBE atom)."}, "check_against_measurements": "This reaction counts as unchecked, as the check had too few cases like it. On 20 measured enthalpies of splitting dimers (halides of Li, Na, K, Al, Ga, In, Sn and Fe, and Al2Me6), ωB97M-V is off by a mean of 5 kJ/mol (3.1%), and passes the marks that were set beforehand.", "check_of_the_search": "Of 139 random reactions that were searched again, with 2.5 times the effort and other random starts, 0 of 263 species and 2 of 32 saddles came out over 4 kJ/mol lower. The largest fall in a barrier was 41 kJ/mol (13%). The reaction enthalpies moved by a mean of 0.1 kJ/mol (0.04%). That leaves out 1 whose repeat hadn't ended.", "products_less_reactants": {"enthalpy_at_298_K_kJ_per_mol": {"ωB97M-V": 68.0, "PBE0-D3(BJ)": 76.1, "r²SCAN-D4": 40.0, "ωB97M(2)": 85.5}, "agreement": "The 4 values agree on its sign. They span 46 kJ/mol, or 67% of ωB97M-V's.", "its_parts_kJ_per_mol": {"ωB97M-V electronic energy": 78.4, "spin–orbit shift": -5.5, "PBE0-D3(BJ) zero-point energy": -1.5, "heating to 298 K": -3.4}, "PBE0-D3(BJ)_entropy_at_298_K_J_per_mol_K": 205, "ωB97M-V_Gibbs_energy_at_1_bar_kJ_per_mol": {"298 K": 7, "500 K": -39, "700 K": -85}, "D3(BJ)_dispersion's_part_of_PBE0's_value_kJ_per_mol": 59.5}, "ceilings_on_the_rate": {"method": "A rough ceiling, as no path was searched: the equilibrium constant, times the rate at which the two products would rejoin if every collision of hard spheres 5 Å across did so, and at most kT/h. A barrier to rejoining, a change of spin or the need to line up makes the real rate lower, perhaps by powers of ten. It's the forward rate alone, in the high-pressure limit, so a small molecule at a reactor's pressure can be far slower, and a surface far faster. The rates aren't checked against measurements, and an error of 10 kJ/mol changes one 8-fold at 300 °C. The methods share their entropies, whose error can be tenfold too, and isn't in the spread.", "200 °C": {"log10_of_the_rate_per_s": {"ωB97M-V": 12.6, "PBE0-D3(BJ)": 11.7, "r²SCAN-D4": 13.0, "ωB97M(2)": 10.7}, "spread_across_methods_in_powers_of_ten": 2.3, "at the cap that kT/h sets": ["r²SCAN-D4"], "in_ωB97M-V": {"set_by": "the products' parting", "ΔH_kJ_per_mol": 65, "log10_of_the_prefactor_of_exp(−ΔH/RT)_per_s": 19.8}}, "300 °C": {"log10_of_the_rate_per_s": {"ωB97M-V": 13.1, "PBE0-D3(BJ)": 13.1, "r²SCAN-D4": 13.1, "ωB97M(2)": 12.4}, "spread_across_methods_in_powers_of_ten": 0.6, "at the cap that kT/h sets": ["ωB97M-V", "PBE0-D3(BJ)", "r²SCAN-D4"]}, "400 °C": "In every method it's at the cap that kT/h sets, 10^13.1 per s, so the energies don't limit it."}, "species": [{"species": "[TaI5]2", "name": "tantalum pentaiodide dimer", "formula": "I10Ta2", "spin": "singlet", "starts_relaxed": {"by the learned potential": 40, "by DFT, until clearly higher": 2}, "in_PBE0-D3(BJ)": {"bonds_to_the_centre": [{"ligand": "I", "count": 4, "distances_Å": {"Ta–I": 2.641}, "bond_order": 1.15, "relaxed_force_constant_N_per_m": 159, "ligand's_intrinsic_charge_e": -0.11}, {"ligand": "I", "count": 4, "distances_Å": {"Ta–I": 2.691}, "bond_order": 1.03, "relaxed_force_constant_N_per_m": 130, "ligand's_intrinsic_charge_e": -0.19}, {"ligand": "I", "count": 2, "binds": "bridging", "distances_Å": {"Ta–I": [2.914, 2.914]}, "sum_of_those_bonds'_orders": 1.06, "ligand's_intrinsic_charge_e": -0.16}], "angles_degrees": {"I–Ta–I": [79, 86, 88, 93, 104, 168, 170]}, "distance_between_the_centres_Å": 4.491, "bond_order_between_the_centres": 0.0, "centre's_charge_e": {"intrinsic": 0.75, "Bader": 1.98}, "dipole_moment_D": 0.0, "highest_filled_level_eV": -7.1, "orbital_gap_eV": 3.03, "zero_point_energy_kJ_per_mol": 18.2, "entropy_at_298_K_J_per_mol_K": 751, "strongest_harmonic_infrared_bands_[cm⁻¹,km/mol]": [[106, 2], [120, 10], [162, 18], [187, 106], [204, 199]], "atoms_Å": "Ta 0.000 0.000 0.000; I 2.050 0.962 1.358; I -0.286 -2.108 1.648; I -1.772 1.421 1.825; I -0.165 2.178 -1.572; I 1.119 -1.457 -1.897; Ta -4.376 0.683 0.744; I -6.426 -0.280 -0.614; I -4.211 -1.496 2.316; I -2.603 -0.738 -1.080; I -4.090 2.791 -0.904; I -5.494 2.139 2.642"}}, {"species": "TaI5", "name": "tantalum pentaiodide", "formula": "I5Ta", "spin": "singlet", "starts_relaxed": {"by the learned potential": 16, "by DFT, until clearly higher": 3}, "in_PBE0-D3(BJ)": {"bonds_to_the_centre": [{"ligand": "I", "count": 2, "distances_Å": {"Ta–I": 2.693}, "bond_order": 1.03, "relaxed_force_constant_N_per_m": 134, "ligand's_intrinsic_charge_e": -0.2}, {"ligand": "I", "count": 3, "distances_Å": {"Ta–I": 2.639}, "bond_order": 1.14, "relaxed_force_constant_N_per_m": 139, "ligand's_intrinsic_charge_e": -0.13}], "angles_degrees": {"I–Ta–I": [90, 120, 180]}, "centre's_charge_e": {"intrinsic": 0.79, "Bader": 1.96}, "dipole_moment_D": 0.0, "highest_filled_level_eV": -7.27, "orbital_gap_eV": 3.41, "zero_point_energy_kJ_per_mol": 8.3, "entropy_at_298_K_J_per_mol_K": 478, "strongest_harmonic_infrared_bands_[cm⁻¹,km/mol]": [[197, 86], [215, 80]], "atoms_Å": "Ta 0.000 0.000 0.000; I 1.691 2.094 -0.089; I 1.513 -1.142 1.836; I -1.691 -2.094 0.089; I 0.448 -0.469 -2.559; I -1.960 1.614 0.723"}}], "notes_on_the_results": {"remarks": ["The dimer is bridged by 2 I."]}, "run_times": ["search over shapes, conformers and spins, with the learned potential OrbMol-v2, 2 runs (6 to 12 atoms): 21 to 69 s each on 4 vCPUs (AMD EPYC).", "PBE0-D3(BJ) relaxations and vibrations, in the DFT code (12 atoms): 4,601 s on 32 vCPUs (AMD EPYC).", "single points in four functionals, with PBE0's charges and bond orders, in the DFT code (12 atoms): 727 s on 32 vCPUs (AMD EPYC).", "PBE0-D3(BJ) relaxations and vibrations, in the DFT code (6 atoms): 1,036 s on 8 vCPUs (AMD EPYC).", "single points in four functionals, with PBE0's charges and bond orders, in the DFT code (6 atoms): 277 s on 8 vCPUs (AMD EPYC).", "PBE0 single points without and with spin–orbit coupling, in the DFT code (12 atoms): 64 s on 16 vCPUs (Intel Xeon).", "PBE0 single points without and with spin–orbit coupling, in the DFT code (6 atoms): 21 s on 8 vCPUs (AMD EPYC)."]}